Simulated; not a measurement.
{"formula": "BeCrSnF6", "space_group": "P1", "property": "Bader charges", "method": {"name": "r²SCAN+U+rVV10 (U = 1 eV on Cr), with Bader's analysis of the density", "program": "our DFT code", "known_error": "In our tests on over 100 crystals, our DFT code's and VASP's mean charges of an element differed by 0.01 e in the median, and by about 0.3 e at most, in perchlorates, where our DFT code's match a calculation with all the electrons."}, "notes": ["Sites are numbered by element in the order of the structure's list, and are given only where an element's atoms differ by 0.05 e or more.", "A Bader charge is not an oxidation state: in a salt it's usually smaller, and in an alloy it also counts how the atoms share the space.", "Our own script averages the atoms' charges, and gives any maximum of the density on a bond between two like atoms of a non-metal or metalloid to those atoms.", "The values leave out spin–orbit coupling.", "The remaining notes are on the crystal's structure and ground state.", "In our tests on five chlorides and bromides, the gap in r²SCAN with a U was up to 1.5 eV too narrow. We have tested no fluoride, whose gap may be several eV too narrow.", "r²SCAN+U+rVV10 can choose the wrong magnetic order, or give one to a crystal that really has none."], "caution": "The crystal's structure or ground state is in some doubt; see the notes after the results.", "values": {"mean_charges_e": {"Be": 1.78, "Cr": 1.61, "Sn": 1.65, "F": -0.84}, "charges_of_unlike_sites_e": {"F1": -0.89, "F2": -0.78, "F3": -0.86, "F4": -0.79, "F5": -0.86, "F6": -0.87}, "mean_basin_volumes_Å3": {"Be": 1.3, "Cr": 11.2, "Sn": 21.9, "F": 14.7}}, "structure": {"cell": {"a": 4.971, "b": 4.942, "c": 5.465, "alpha": 82.85, "beta": 67.17, "gamma": 85.8}, "sites": [["Be", "1a", 0, 0, 0], ["Cr", "1a", 0.4055, 0.1358, 0.3476], ["Sn", "1a", 0.7398, 0.5898, 0.6833], ["F", "1a", 0.1112, 0.8656, 0.7391], ["F", "1a", 0.1453, 0.464, 0.4121], ["F", "1a", 0.2341, 0.0129, 0.1134], ["F", "1a", 0.6107, 0.2357, 0.5644], ["F", "1a", 0.7269, 0.8463, 0.2159], ["F", "1a", 0.8749, 0.2945, 0.9531]], "relaxed_in": "r²SCAN+U+rVV10 (U = 1 eV on Cr)", "starting_structure": "a calculated one from the Alexandria database"}, "ground_state": {"method": "r²SCAN+U+rVV10", "program": "our DFT code", "energy_above_hull_meV_per_atom": 83, "magnetic_order": "ferromagnetic", "kind_of_order_is_decided_in_this_method": false}, "notes_on_the_results": {"notes": ["The remaining notes are on the crystal's structure and ground state.", "The magnetic order is undecided, since the lowest states are too close to rank with confidence.", "The gap depends on the order: in r²SCAN+U+rVV10 and on the same k-points, another state, with opposed spins and no net moment, has a gap that is 0.07 eV wider."]}, "run_times": {"this_property": ["Our DFT code, r²SCAN+U+rVV10 single point with Bader charges (9 atoms, 336 k-points, spin-polarised): 92 s on 16 vCPUs (Intel Xeon)."]}}